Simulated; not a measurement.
{"material": "amorphous SiO₂/largely crystalline HfO₂ with an oxide layer of 50% Li and 50% Lu", "family": "dipole layers between amorphous silica and largely crystalline hafnia", "design": {"dopant": "Li", "codopant": "Lu", "share": 50}, "added_cations_1e14_per_cm2": {"Li": 3.63, "Lu": 3.63}, "method": "Learned potentials made this structure. NEP89 quenched the two films, and PET-MAD relaxed them, and then, with every mass set to 25 u, melted the middle of the stack at 5000 K, held it at 3200 K for 4.5 ps, cooled it to 1400 K in 9 ps and then to 100 K, and relaxed it. r²SCAN at 500 eV (PAW, Γ point, dipole correction) then relaxed it for up to 12 steps, towards 0.12 eV/Å. Atoms tagged 0 stayed where the potentials put them, and those tagged 2 moved as one body. The undoped stacks' and crystalline oxides' values were calculated beforehand in the DFT code, with the same PAW files. A threshold shift is the vacuum step of a blank, which is the same stack with a layer of HfO₂, less this stack's.", "check_against_measurements": "This method missed its check: for six elements, differences between mean shifts were 0.32 V off, where 0.25 was allowed and predicting no change gives 0.44. That supports a large change's direction, and not its size. The other quantities are unchecked. No measured shift was compared for Li. No measured shift was compared for Lu.", "limits": "There is no silicon channel, gate metal or fixed charge, and the layer was put at the interface by hand. The potentials have no explicit long-range electrostatics. PET-MAD's energies favour large dipoles more than r²SCAN's do, so it probably exaggerates differences between layers. The slab's free faces can set its gap. The melt's height is fixed by an assumed volume for each oxide, which the added thickness mostly repeats.", "note": "This is one small glass. Its step scatters from glass to glass by 0.6 to 1.2 V, depending on the layer, so only the mean of many is a prediction. A state's shares are as the DFT code divides it among the atoms, and another division would give other shares.", "zero_of_the_shifts": "The blank only adds HfO₂ to HfO₂, which should shift nothing, yet its vacuum step lies 0.26 ± 0.05 V from that of the stack with no layer, for an unknown cause. So the zero of these shifts is unsure by about that much, and those from the blank were mostly more negative than the measured ones.", "threshold_shift_of_all_cells_V": {"mean": -0.632, "standard_error": 0.084, "cells": 128, "mean_from_the_stack_with_no_layer": -0.367}, "r2SCAN": {"vacuum_step_hafnia_less_silica_eV": -0.672, "slab_gap_eV": 3.903, "highest_filled_state_shares": {"Si": 0.04, "O": 0.94, "Hf": 0.0, "Lu": 0.0, "Li": 0.02}, "lowest_empty_state_shares": {"Si": 0.0, "O": 0.39, "Hf": 0.6, "Lu": 0.0, "Li": 0.0}, "threshold_shift_V": -1.245, "largest_force_left_eV_per_angstrom": 0.202, "dopants": {"Li": {"effective_coordination_number": 2.75, "oxygen_bond_angstrom": 1.905, "share_of_its_oxygens_on_Si": 0.38, "share_of_its_oxygens_on_Hf": 0.69}, "Lu": {"effective_coordination_number": 4.39, "oxygen_bond_angstrom": 2.175, "share_of_its_oxygens_on_Si": 0.29, "share_of_its_oxygens_on_Hf": 0.76}}, "Si_O_Si_bridges": 44, "oxygens_on_one_Si": 8, "O_O_bonds": 0}, "structure_from_the_learned_potentials": {"cell_angstrom": [10.5, 10.5, 28.0], "elements": "Si Si O O Si O Si O O O O O Si O O O Si O O O O Si O O Si O O O O O Si O O O O O O Si O O Si O O O Si O O O O O O Si O Si O O O Si O Si Si O Si Si Si Si Si O Si O Si O O O O Hf O Hf O O Hf O O Hf Hf Hf O Hf Hf O Hf O O O O O O O O Hf Hf O O O Hf Hf O Hf O O O O O Hf O O Hf Hf O O O Hf O O O O O Hf O O O Hf Hf O O O O Hf Hf Hf O O O O Lu O Li Li O O O Li O Lu Li Lu O O Lu O", "tags": "1110110010101001010011110011100110001110111001110010000001111010000001102221222211111211211112222121222122122211211222111121112111222122112121211111111111111111", "positions_angstrom": [[10.281, 7.165, 11.365], [9.605, 4.138, 11.329], [9.819, 7.434, 9.809], [8.092, 8.083, 7.625], [0.078, 2.382, 8.889], [9.162, 7.93, 12.245], [3.524, 4.917, 7.65], [3.116, 3.634, 6.706], [1.301, 9.486, 9.173], [4.098, 6.416, 5.159], [5.69, 5.091, 10.15], [0.769, 2.7, 5.729], [2.488, 8.689, 11.962], [2.774, 8.664, 6.129], [2.64, 6.227, 7.291], [7.597, 1.556, 9.634], [5.498, 5.743, 5.791], [10.455, 3.366, 10.188], [1.29, 6.825, 5.203], [4.812, 10.078, 5.723], [3.413, 8.968, 10.646], [4.166, 4.665, 10.597], [10.273, 5.571, 11.608], [2.983, 0.996, 10.248], [6.309, 0.128, 5.917], [5.06, 5.32, 7.297], [6.681, 8.768, 12.663], [3.436, 5.594, 11.681], [4.116, 3.164, 11.197], [6.863, 2.955, 7.36], [2.055, 2.389, 6.686], [5.137, 2.046, 9.043], [3.316, 7.764, 13.047], [10.346, 6.828, 7.544], [1.585, 2.335, 8.244], [8.13, 5.674, 8.638], [10.386, 1.329, 14.273], [8.723, 0.577, 10.288], [5.357, 0.91, 11.452], [6.619, 6.899, 5.735], [9.225, 1.76, 13.211], [9.997, 0.936, 9.345], [7.246, 7.056, 10.695], [3.594, 10.123, 8.158], [2.75, 7.057, 5.898], [8.057, 4.432, 10.928], [3.312, 4.687, 9.217], [8.093, 9.581, 10.449], [6.418, 1.572, 5.158], [9.166, 7.465, 5.303], [9.141, 0.956, 11.811], [3.431, 10.082, 6.551], [10.021, 4.987, 5.792], [7.791, 7.989, 6.017], [2.642, 0.963, 6.188], [6.151, 4.342, 5.183], [6.517, 0.387, 7.502], [3.001, 6.146, 13.178], [1.266, 7.685, 11.512], [2.722, 10.012, 9.535], [4.41, 1.729, 10.462], [9.66, 3.036, 7.713], [7.237, 5.548, 10.072], [9.029, 7.041, 8.464], [10.364, 6.546, 5.933], [6.956, 3.012, 5.727], [6.589, 1.735, 8.387], [8.534, 3.008, 5.33], [9.867, 3.431, 6.138], [9.644, 3.296, 12.735], [7.75, 8.376, 11.532], [7.341, 9.453, 5.464], [6.063, 7.427, 22.836], [8.455, 9.176, 20.829], [3.255, 0.426, 22.784], [3.837, 4.29, 15.681], [5.734, 2.176, 21.025], [9.872, 0.423, 21.314], [6.062, 0.427, 22.837], [3.205, 9.177, 20.827], [7.641, 5.191, 16.34], [9.729, 0.339, 19.222], [9.571, 4.051, 19.187], [8.868, 2.138, 18.574], [7.306, 2.3, 15.702], [7.206, 9.176, 22.414], [4.608, 3.888, 19.198], [5.576, 2.148, 18.422], [4.621, 7.426, 21.31], [4.442, 5.798, 17.021], [2.941, 8.857, 18.703], [7.688, 1.475, 13.827], [4.525, 0.5, 19.156], [5.734, 5.676, 21.024], [3.205, 2.177, 20.827], [0.813, 0.423, 22.84], [3.205, 5.68, 20.827], [7.149, 1.084, 18.953], [8.503, 3.927, 22.788], [3.307, 5.523, 18.645], [1.958, 5.673, 22.414], [6.062, 3.927, 22.838], [0.483, 9.175, 21.027], [1.994, 0.38, 15.525], [7.208, 5.676, 22.415], [1.958, 2.174, 22.414], [2.411, 3.246, 14.646], [7.207, 2.175, 22.415], [0.813, 3.924, 22.842], [3.253, 3.926, 22.783], [10.046, 9.286, 16.928], [4.492, 7.392, 19.161], [8.454, 2.177, 20.83], [8.974, 9.048, 18.542], [7.097, 8.8, 18.006], [3.254, 7.427, 22.786], [9.87, 7.424, 21.315], [4.622, 3.927, 21.31], [4.292, 0.578, 14.394], [7.04, 6.036, 18.04], [0.361, 2.173, 17.6], [0.246, 5.603, 18.395], [0.482, 5.674, 21.028], [3.649, 2.361, 17.19], [1.912, 7.121, 18.549], [9.789, 7.314, 19.167], [0.482, 2.174, 21.03], [0.192, 0.561, 16.409], [8.647, 3.759, 15.249], [4.188, 8.993, 17.071], [0.814, 7.424, 22.839], [1.959, 9.173, 22.414], [9.87, 3.924, 21.315], [2.022, 4.981, 16.712], [8.504, 7.426, 22.789], [8.504, 0.425, 22.787], [6.668, 6.796, 15.594], [3.845, 0.423, 16.38], [4.622, 0.428, 21.312], [5.793, 7.405, 17.337], [5.733, 9.177, 21.024], [5.803, 1.15, 16.581], [8.454, 5.678, 20.83], [1.738, 4.301, 19.096], [2.162, 2.203, 18.782], [1.55, 5.784, 13.759], [1.155, 7.777, 8.778], [6.208, 9.985, 19.092], [2.08, 0.023, 18.031], [4.167, 5.617, 14.196], [9.713, 5.596, 16.699], [7.527, 5.038, 19.4], [8.707, 1.219, 16.663], [0.627, 4.508, 15.129], [5.643, 6.997, 13.986], [2.229, 1.242, 13.679], [5.896, 3.848, 15.614], [1.951, 10.033, 12.594], [5.974, 0.175, 13.168], [7.326, 3.323, 17.693]]}, "structure_after_r2SCAN": {"cell_angstrom": [10.5, 10.5, 28.0], "elements": "Si Si O O Si O Si O O O O O Si O O O Si O O O O Si O O Si O O O O O Si O O O O O O Si O O Si O O O Si O O O O O O Si O Si O O O Si O Si Si O Si Si Si Si Si O Si O Si O O O O Hf O Hf O O Hf O O Hf Hf Hf O Hf Hf O Hf O O O O O O O O Hf Hf O O O Hf Hf O Hf O O O O O Hf O O Hf Hf O O O Hf O O O O O Hf O O O Hf Hf O O O O Hf Hf Hf O O O O Lu O Li Li O O O Li O Lu Li Lu O O Lu O", "tags": "1110110010101001010011110011100110001110111001110010000001111010000001102221222211111211211112222121222122122211211222111121112111222122112121211111111111111111", "positions_angstrom": [[10.362, 7.269, 11.376], [9.8, 4.287, 11.281], [9.854, 7.445, 9.802], [8.092, 8.083, 7.625], [0.104, 2.448, 8.889], [9.12, 7.862, 12.218], [3.524, 4.917, 7.65], [3.116, 3.634, 6.706], [1.254, 9.551, 9.072], [4.098, 6.416, 5.159], [5.796, 4.946, 10.147], [0.769, 2.7, 5.729], [2.577, 8.879, 12.031], [2.774, 8.664, 6.129], [2.64, 6.227, 7.291], [7.606, 1.537, 9.633], [5.498, 5.743, 5.791], [10.567, 3.554, 10.066], [1.29, 6.825, 5.203], [4.812, 10.078, 5.723], [3.347, 9.018, 10.594], [4.237, 4.69, 10.587], [10.538, 5.68, 11.59], [2.94, 1.039, 10.179], [6.309, 0.128, 5.917], [5.06, 5.32, 7.297], [6.756, 8.844, 12.62], [3.654, 5.718, 11.646], [4.027, 3.197, 11.2], [6.863, 2.955, 7.36], [2.055, 2.389, 6.686], [5.162, 2.039, 9.095], [3.441, 7.905, 13.0], [10.346, 6.828, 7.544], [1.585, 2.335, 8.244], [8.13, 5.674, 8.638], [10.679, 1.373, 14.105], [8.754, 0.574, 10.27], [5.168, 1.018, 11.634], [6.619, 6.899, 5.735], [9.51, 1.833, 13.108], [10.049, 1.022, 9.422], [7.182, 7.088, 10.629], [3.594, 10.123, 8.158], [2.75, 7.057, 5.898], [8.227, 4.596, 10.995], [3.359, 4.71, 9.222], [8.135, 9.569, 10.387], [6.418, 1.572, 5.158], [9.166, 7.465, 5.303], [9.067, 0.885, 11.84], [3.431, 10.082, 6.551], [10.021, 4.987, 5.792], [7.791, 7.989, 6.017], [2.642, 0.963, 6.188], [6.151, 4.342, 5.183], [6.517, 0.387, 7.502], [3.331, 6.287, 13.165], [1.196, 8.043, 11.674], [2.67, 10.044, 9.496], [4.348, 1.757, 10.469], [9.66, 3.036, 7.713], [7.286, 5.555, 10.083], [9.029, 7.041, 8.464], [10.364, 6.546, 5.933], [6.956, 3.012, 5.727], [6.589, 1.735, 8.387], [8.534, 3.008, 5.33], [9.867, 3.431, 6.138], [9.905, 3.296, 12.547], [7.762, 8.365, 11.469], [7.341, 9.453, 5.464], [6.89, 7.869, 22.746], [9.283, 9.618, 20.739], [4.083, 0.868, 22.694], [4.482, 4.627, 15.655], [6.561, 2.619, 20.935], [10.7, 0.865, 21.224], [6.89, 0.869, 22.747], [4.033, 9.62, 20.737], [8.362, 5.589, 16.25], [10.593, 0.821, 19.118], [10.388, 4.448, 19.087], [9.608, 2.552, 18.455], [7.902, 2.694, 15.674], [8.034, 9.618, 22.324], [5.457, 4.375, 19.131], [6.311, 2.574, 18.433], [5.448, 7.869, 21.22], [5.145, 6.228, 16.914], [3.743, 9.24, 18.654], [8.026, 1.772, 13.847], [5.368, 0.883, 19.106], [6.561, 6.118, 20.934], [4.032, 2.62, 20.737], [1.641, 0.865, 22.75], [4.032, 6.122, 20.738], [7.939, 1.503, 18.898], [9.331, 4.37, 22.698], [4.112, 5.923, 18.589], [2.786, 6.116, 22.325], [6.89, 4.37, 22.748], [1.311, 9.617, 20.937], [2.665, 0.856, 15.449], [8.035, 6.118, 22.325], [2.786, 2.616, 22.325], [3.157, 3.46, 14.628], [8.035, 2.618, 22.325], [1.64, 4.367, 22.753], [4.081, 4.368, 22.693], [10.793, 9.704, 16.813], [5.3, 7.805, 19.079], [9.282, 2.62, 20.74], [9.768, 9.503, 18.462], [7.904, 9.191, 17.92], [4.082, 7.869, 22.696], [10.698, 7.866, 21.225], [5.449, 4.37, 21.22], [5.028, 0.782, 14.44], [7.782, 6.434, 17.946], [1.068, 2.628, 17.236], [1.061, 6.038, 18.303], [1.31, 6.117, 20.938], [4.323, 2.818, 17.242], [2.705, 7.518, 18.482], [10.589, 7.767, 19.058], [1.31, 2.617, 20.94], [0.748, 0.943, 16.078], [9.334, 4.09, 15.179], [4.956, 9.406, 17.01], [1.642, 7.866, 22.75], [2.787, 9.615, 22.324], [10.698, 4.366, 21.226], [2.715, 5.329, 16.682], [9.331, 7.869, 22.699], [9.332, 0.867, 22.697], [7.358, 7.176, 15.495], [4.474, 0.842, 16.441], [5.45, 0.87, 21.222], [6.556, 7.82, 17.253], [6.56, 9.619, 20.934], [6.43, 1.608, 16.59], [9.282, 6.121, 20.74], [2.528, 4.723, 19.06], [2.718, 2.616, 18.687], [1.93, 5.817, 13.769], [1.128, 7.832, 8.714], [7.014, 10.401, 18.989], [2.963, 0.445, 18.032], [4.626, 5.904, 14.092], [10.435, 5.926, 16.665], [8.455, 5.439, 19.253], [9.33, 1.593, 16.597], [1.207, 4.586, 15.284], [6.118, 7.223, 13.987], [3.215, 1.5, 13.518], [6.564, 4.274, 15.544], [2.339, 10.29, 12.706], [6.485, 0.383, 13.051], [8.05, 3.748, 17.63]]}, "run_times": ["melt and quench of 2 cells with the learned potential PET-MAD, 64 runs (160 atoms): 1,886 to 5,383 s each on 4 vCPUs (AMD EPYC, Intel Xeon).", "r²SCAN relaxation, 128 runs (160 atoms): 102 to 1,441 s each on 16 vCPUs (AMD EPYC, Intel Xeon).", "HSE06 single point, 4 runs (160 atoms): 375 to 519 s each on 16 vCPUs (AMD EPYC)."]}